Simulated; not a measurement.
{"formula": "Sr4Pt3Ge", "space_group": "Pmm2", "property": "Bader charges", "method": {"name": "r²SCAN, with Bader's analysis of the density", "program": "our DFT code", "known_error": "In our tests on over 100 crystals, our DFT code's and VASP's mean charges of an element differed by 0.01 e in the median, and by about 0.3 e at most, in perchlorates, where our DFT code's match a calculation with all the electrons."}, "notes": ["Sites are numbered by element in the order of the structure's list, and are given only where an element's atoms differ by 0.05 e or more.", "A Bader charge is not an oxidation state: in a salt it's usually smaller, and in an alloy it also counts how the atoms share the space.", "Our own script averages the atoms' charges, and gives any maximum of the density on a bond between two like atoms of a non-metal or metalloid to those atoms.", "Electrons between the atoms, as in an electride, count as an atom's unless the density has a maximum there.", "The values leave out spin–orbit coupling."], "values": {"mean_charges_e": {"Sr": 1.35, "Pt": -1.51, "Ge": -0.86}, "charges_of_unlike_sites_e": {"Pt1": -1.5, "Pt2": -1.49, "Pt3": -1.55}, "mean_basin_volumes_Å3": {"Sr": 20.7, "Pt": 35.7, "Ge": 31.6}}, "structure": {"cell": {"a": 4.464, "b": 4.487, "c": 11.067}, "sites": [["Sr", "1a", 0, 0, 0], ["Sr", "1b", 0, 0.5, 0.2959], ["Sr", "1c", 0.5, 0, 0.5064], ["Sr", "1d", 0.5, 0.5, 0.779], ["Pt", "1a", 0, 0, 0.7176], ["Pt", "1b", 0, 0.5, 0.5736], ["Pt", "1c", 0.5, 0, 0.1933], ["Ge", "1d", 0.5, 0.5, 0.0986]], "relaxed_in": "r²SCAN", "starting_structure": "a calculated one from the Alexandria database"}, "ground_state": {"method": "r²SCAN", "program": "our DFT code", "energy_above_hull_meV_per_atom": 42, "magnetic_order": "none"}, "run_times": {"this_property": ["Our DFT code, r²SCAN single point with Bader charges (8 atoms, 384 k-points): 43 s on 4 vCPUs (AMD EPYC)."]}}